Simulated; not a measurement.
{"formula": "In3GaSn", "space_group": "P2_1/m", "property": "optical response and colour of a metal", "method": {"name": "r²SCAN", "program": "dft", "known_error": "In our tests on 21 metals, its reflectance near 633 nm missed the measured one by 4 percentage points in the median, but by 19 to 28 in copper, TiN and AuAl₂, and in an earlier test by 38 in VN."}, "notes": ["The spectrum is that of independent particles, without local fields or spin–orbit coupling. The free electrons' damping isn't calculated, but taken as 0.1 eV. The transitions between bands are smeared by 0.1 eV, and their lifetimes, which would smooth peaks and dips, are left out.", "A reflectance is a flat surface's at normal incidence, and the colour is that of its mirror reflection in daylight. They and ε are means over polarisations. The film is free-standing and has that mean ε, and the sunlight is AM1.5G. The sphere is far smaller than the wavelength, and a value for a range is a mean over photon energy.", "The lowest plasmon is taken as the first energy at which ε₁ rises through zero with an ε₂ under 2, or under 5 if that zero is sharp. The strongest peak of energy loss can lie far higher. Over 8 eV ε₁ often grazes zero, so the plasmon can be many eV wide, and another zero could have counted. Its energy hasn't been tested against measurement.", "The remaining notes are on the crystal's structure and ground state.", "r²SCAN puts grey tin, the reference for Sn, about 0.1 eV per atom too far below white tin, the metal (against the real difference in Mehl et al., arXiv:2010.07168). So a metal's formation energy can be about 0.1 eV too high for each Sn atom, as our fit to measured intermetallics also finds, with a wide scatter. That changes its energy above the hull only where elemental Sn is a competing phase."], "caution": "The crystal's structure or ground state is in some doubt; see the notes after the results.", "values": {"unscreened_plasma_energy_of_free_electrons_eV": 7.07, "least_unscreened_plasma_energy_over_polarisations_eV": 5.7, "polarisation_of_plasmon_and_onset": "in the direction in which the crystal conducts best", "lowest_plasmon_eV": 11.88, "interband_onset_eV": null, "reflectance_percent": {"450 nm": 86, "550 nm": 86, "633 nm": 86, "650 nm": 86}, "permittivity_at_633_nm": {"ε1": -42, "ε2": 25}, "interband_ε2": {"0.5 eV": 164, "0.75 eV": 142, "1 eV": 97, "1.25 eV": 65, "1.5 eV": 49, "2 eV": 23, "3 eV": 6.9, "5 eV": 1.5}, "plasmonic_quality_−ε1/ε2_at_633_nm": 1.7, "colour_CIELAB": {"L*": 95, "a*": 0, "b*": 0, "C*": 0}, "sunlight_absorbed_by_an_opaque_piece_percent": 14, "daylight_through_a_10_nm_film_percent": 11, "width_of_hyperbolic_range_eV": 0.0, "absorption_of_a_small_sphere_in_water_um2_per_um3": {"400 to 700 nm": 4.4, "700 to 1350 nm": 1.2}, "mean_interband_ε2_from_800_to_2500_nm": 99}, "structure": {"cell": {"a": 4.265, "b": 6.572, "c": 9.288, "beta": 102.75}, "sites": [["In", "2e", 0.2176, 0.25, 0.4347], ["In", "4f", 0.3922, -0.0163, 0.7853], ["Ga", "2e", 0.8239, 0.25, 0.6489], ["Sn", "2e", 0.9834, 0.25, 0.9738]], "relaxed_in": "r²SCAN", "starting_structure": "a calculated one from the Alexandria database"}, "ground_state": {"method": "r²SCAN", "program": "dft", "energy_above_hull_meV_per_atom": 87, "magnetic_order": "none"}, "notes_on_the_results": {"notes": ["The free electrons' plasma energy is 7.07 eV (7.7 at 3° from a, 7.6 along b and 5.7 nearly perpendicular to the ab plane). The plasmon is given for light polarised in the direction in which the crystal conducts best. With the transitions between bands, the lowest plasmon lies at 11.88 eV, where that polarisation's ε₁ rises through zero and ε₂, with the free electrons' part, is 0.13.", "For light polarised in the direction in which the crystal conducts best, the ε₂ of the transitions between bands is already over 1 at 0.3 eV, the lowest energy that is looked at, so no onset is given. A clear window, in which it stays under 1 just above the plasmon, is looked for only where the plasmon lies under 5 eV.", "At 633 nm, depending on the polarisation, the reflectance runs from 85 to 89%, a contrast of 4 points.", "The absorption of a small sphere of it in water has no strong, clear peak between 0.5 and 5 eV, but rises to 68 μm² per μm³ by 5 eV. The sphere's plasmon needs ε₁ near −3.5 and a small ε₂.", "The remaining notes are on the crystal's structure and ground state.", "The crystal's relaxation moved far from the starting structure."]}, "run_times": {"this_property": ["r²SCAN single point with independent-particle optics (10 atoms, 240 k-points, 120-point k-mesh for the optics, 140 bands, k·p interpolation between the k-points): 84 s on 16 vCPUs (Intel Xeon)."]}}